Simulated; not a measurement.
{"formula": "Li2Mo4O13", "space_group": "P-1", "property": "refractive index and optical absorption", "method": {"name": "r²SCAN by independent particles, moved to HSE06's gap, without excitons, local fields, phonons or spin–orbit coupling", "program": "dft", "known_error": "In our tests on 54 crystals with direct gaps over 1.2 eV, it missed the refractive index measured below the gap by 3% on average, while Abbe numbers were about a quarter too high, and absorption near the edge was often only half the measured."}, "notes": ["The onsets share the error of HSE06's gap. In our tests on 25 oxides of early transition metals to which it gave 2 to 4 eV, HSE06 missed the measured gap, mostly an edge of absorption, by 0.4 eV on average, and was usually too wide.", "The remaining notes are on the crystal's structure and ground state.", "The gap in r²SCAN is typically 20 to 30% too narrow, by our tests."], "structure": {"cell": {"a": 8.232, "b": 8.606, "c": 11.559, "alpha": 111.16, "beta": 94.79, "gamma": 95.72}, "sites": [["Li", "2i", 0.1966, 0.035, 0.3762], ["Li", "2i", 0.2011, 0.4808, 0.993], ["Li", "2i", 0.4033, 0.0083, 0.6266], ["Mo", "2i", 0.0832, 0.6732, 0.6387], ["Mo", "2i", 0.1271, 0.302, 0.6375], ["Mo", "2i", 0.1353, 0.8526, 0.034], ["Mo", "2i", 0.2695, 0.679, 0.3649], ["Mo", "2i", 0.4678, 0.1646, 0.9641], ["Mo", "2i", 0.4738, 0.6551, 0.6376], ["O", "1a", 0, 0, 0], ["O", "2i", 0.003, 0.3272, 0.005], ["O", "2i", 0.0504, 0.2161, 0.4164], ["O", "2i", 0.0592, 0.532, 0.3983], ["O", "2i", 0.0916, 0.813, 0.3866], ["O", "2i", 0.1097, 0.7641, 0.7967], ["O", "2i", 0.1601, 0.9359, 0.1934], ["O", "2i", 0.1606, 0.3768, 0.7958], ["O", "2i", 0.2403, 0.1376, 0.586], ["O", "2i", 0.2442, 0.4878, 0.6112], ["O", "2i", 0.2522, 0.5838, 0.2084], ["O", "2i", 0.283, 0.7619, 0.5921], ["O", "2i", 0.3147, 0.714, 0.0029], ["O", "2i", 0.3475, 1.0004, 0.0083], ["O", "2i", 0.3561, 0.3286, 0.0014], ["O", "2i", 0.3923, 0.194, 0.3817], ["O", "2i", 0.4109, 0.5358, 0.4159], ["O", "2i", 0.4112, 0.8566, 0.4044], ["O", "2i", 0.4374, 0.0777, 0.8037], ["O", "2i", 0.4835, 0.7125, 0.7946]], "relaxed_in": "r²SCAN", "starting_structure": "a calculated one from the Materials Project"}, "values": {"refractive_index_at_long_wavelengths": 2.11, "electronic_permittivity": 4.44, "refractive_index_at_589_nm": 2.18, "refractive_index_at_589_nm_by_polarisation": {"at 5° from a": 2.14, "at 13° from c": 2.17, "at 35° from b": 2.22}, "birefringence_at_long_wavelengths": 0.077, "birefringence_at_589_nm": 0.082, "abbe_number": 22, "onset_of_direct_absorption_at_1_per_μm_eV": 4.25, "onset_above_band_gap_eV": 0.63, "onset_of_direct_absorption_at_10_per_μm_eV": 4.61, "direct_absorption_at_589_nm_per_μm": 0, "efficiency_of_an_ideal_solar_cell_0.5_μm_thick_by_direct_absorption_percent": 0.1}, "ground_state": {"method": "r²SCAN", "program": "dft", "energy_above_hull_meV_per_atom": 9, "magnetic_order": "none"}, "notes_on_the_results": {"notes": ["Every transition is moved up by 1.04 eV, which makes the least direct gap 3.63 eV, as in HSE06. That is also its band gap, to within 0.02 eV.", "The transition across r²SCAN's least direct gap, at Γ, is forbidden or nearly so: its Kane energy 2|p|²/m is under 0.01 eV. The first transition at that point whose mean Kane energy is 1 eV or more lies 1.72 eV higher.", "Direct absorption that is under 1 per μm, but can still matter in a thick piece, begins at the least direct gap of 3.63 eV.", "Some polarisation reaches 1 per μm at 3.93 eV, and at 4.38 eV all of them do, a spread of 0.45 eV. The first polarisation lies nearly perpendicular to the ab plane and the last at 42° from a, 89° apart. In between, the strongest absorption falls back to 0.72 per μm, at 4.08 eV.", "Up to 11 eV, the mean ε₂, smoothed by 0.1 eV, has peaks of 7.8 at 6.2 eV and 5.2 at 9.6 eV."]}, "run_times": {"this_property": ["HSE06 single point with band energies (57 atoms, 12 k-points, bands at 6 k-points): 1.9 min on 32 vCPUs (Intel Xeon).", "r²SCAN single point with independent-particle optics (57 atoms, 24 k-points, 434 bands, k·p interpolation between the k-points): 76 s on 16 vCPUs (AMD EPYC).", "r²SCAN single point with independent-particle optics (57 atoms, 24 k-points, 1 k-point for the optics, 147 empty bands): 39 s on 16 vCPUs (AMD EPYC).", "Together these used 90 vCPU-minutes."]}}